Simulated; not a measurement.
{"formula": "Y4CO", "space_group": "P2/m", "property": "Bader charges", "method": {"name": "r²SCAN+rVV10, with Bader's analysis of the density", "program": "our DFT code", "known_error": "In our tests on over 100 crystals, our DFT code's and VASP's mean charges of an element differed by 0.01 e in the median, and by about 0.3 e at most, in perchlorates, where our DFT code's match a calculation with all the electrons."}, "notes": ["Sites are numbered by element in the order of the structure's list, and are given only where an element's atoms differ by 0.05 e or more.", "A Bader charge is not an oxidation state: in a salt it's usually smaller, and in an alloy it also counts how the atoms share the space.", "Our own script averages the atoms' charges, and gives any maximum of the density on a bond between two like atoms of a non-metal or metalloid to those atoms.", "Electrons between the atoms, as in an electride, count as an atom's unless the density has a maximum there."], "caution": "The crystal's structure or ground state is in some doubt; see the notes after the results.", "structure": {"cell": {"a": 5.911, "b": 3.563, "c": 6.101, "beta": 90.13}, "sites": [["Y", "2m", 0.2293, 0, 0.6681], ["Y", "2n", 0.2314, 0.5, 0.1675], ["C", "1a", 0, 0, 0], ["O", "1f", 0, 0.5, 0.5]], "relaxed_in": "r²SCAN+rVV10", "starting_structure": "a calculated one from the Alexandria database"}, "values": {"mean_charges_e": {"Y": 1.07, "C": -2.46, "O": -1.57}, "charges_of_unlike_sites_e": {"Y1": 0.87, "Y2": 1.27}, "mean_basin_volumes_Å3": {"Y": 22.7, "C": 20.6, "O": 14.1}, "electrons_outside_the_atoms_per_formula_unit": 0.25}, "ground_state": {"method": "r²SCAN+rVV10", "program": "our DFT code", "energy_above_hull_meV_per_atom": 70, "magnetic_order": "antiferromagnetic"}, "notes_on_the_results": {"notes": ["The density has maxima away from the nuclei, whose 0.25 electrons per formula unit belong to no atom.", "The basins leave out 2% of the cell, where the density is under 0.001 electrons per bohr³ or belongs to no atom.", "The remaining notes are on the crystal's structure and ground state.", "Only some starts reach its moments, and DFT often gives such a metal moments that the real one lacks, so this one's may not be real."]}, "run_times": {"this_property": ["Our DFT code, r²SCAN+rVV10 single point with Bader charges (6 atoms, 672 k-points, spin-polarised): 54 s on 16 vCPUs (AMD EPYC)."]}}